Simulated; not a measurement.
{"fragment": "NH2", "formula": "H2N", "covered_by": "PhEt*, 2 in the cell, or 1.2 a nm²", "abbreviations": {"PhEt": "ethylbenzene, C8H10"}, "face": "Mo(321)", "about": "Part of a network of reactions for the thermal atomic layer deposition of Mo on itself. The slab was cut from the crystal at rev-vdW-DF2's lattice (a = 3.149 Å), and is 8.2 Å thick, with its lowest 45% of atoms held. It has narrow (110) terraces, between close-packed steps. In rev-vdW-DF2's tests of this slab with Cl, CO and an adatom, a finer k-mesh than the energies' moved an energy of adsorption by up to 0.02 eV (0.9%), a wider cell (where the site was the same) by 0.010 eV (0.5%), and more held layers by 0.007 eV (0.4%), where the percentages are of those energies' mean size.", "method": "Plane-wave PAW DFT in our DFT code. rev-vdW-DF2 made the structures and vibrations, from starts that learned potentials proposed, and r²SCAN+rVV10, optB88-vdW and RPBE are single points on those structures. optB88-vdW is close kin to rev-vdW-DF2, so their agreement shows little. RPBE has no dispersion, so it binds large fragments too weakly, to the slab and to each other. A star marks what is adsorbed. Energies are electronic, with no zero-point energy unless they say so. PET-MAD ran with D3 dispersion. The slab is Mo99, with its lowest 45 atoms held, in a cell of 1.67 nm² by 27.5 Å, with a dipole correction. Its k-mesh is 2×2 shifted for structures and 2×2 shifted for energies, which are extrapolated from a Gaussian smearing of 0.2 eV. Each energy had a search for lower electronic states. rev-vdW-DF2's also tested for a magnet, and the other methods have spin only where it found one. In a bond or a structure the slab's atoms are marked (s) and the layer's (l), and z is from the slab's highest atom under the layer alone. Atoms count as bonded within 1.22 times the sum of their covalent radii plus 0.1 Å, and hollows of different stacking aren't told apart. Wavenumbers are with the slab held still, so by the reduced mass the stretch of a bond to one of its atoms is too low, by up to about half where that atom is much the lighter. The layer is held still too, so the stretch of a heavy atom's bond to one of its light atoms can be several times too low. The layer's copies are spectators, and whatever the equation names is added to them. Every structure has that same count, which stay whole on the slab but are arranged anew, and its energy is taken against the layer alone, as its own search arranged it, which needn't be the lowest way. What is added can squeeze the spectators into the rest of a small cell, which can cost more than on a wide face at this coverage. Only a metal atom that is added, bare or in a complex, may bond to spectators, and not if one of its ligands is their like. Any other bond to one counts as another species, and so as another step. Whether such a layer would form, or last at a process's temperature, isn't tested here.", "the_layer_alone_in_rev-vdW-DF2": {"copies_by_their_bonds": {"C to 1 Mo (×2); C to 2 Mo (×4)": 1, "C to 1 Mo (×3); C to 2 Mo (×4); H to 1 Mo": 1}}, "known_errors": ["Against 9 binding energies of H, O and small molecules on Ru, Rh and Ir, derived from measurements, the mean absolute error was 0.33 eV (29% of the mean size) in rev-vdW-DF2, 0.49 (43%) in r²SCAN+rVV10, 0.33 (29%) in optB88-vdW and 0.29 (25%) in RPBE. In rev-vdW-DF2, all of them were too strong. RPBE's error is mostly that of NH₃ and two alkanes, which it binds too weakly or not at all. In rev-vdW-DF2, 7 differences between them of over 0.2 eV (0.61 on average) were 25% off, and 100% had the right sign. So rev-vdW-DF2 missed our pass mark (0.2 eV and 25%, with differences under 50% off and 85% right in sign). Trends between faces are barely tested. No measured case had a halogen, a precursor or a large ligand, or was on Mo or a compound.", "That check is of clean faces. Among spectators only two values were checked, water's binding among O on Ru and CO's barrier to burning among O on Rh (with 0.44 of a layer, against the measured 0.5), and the mean absolute error was 0.18 eV (20% of the mean size) in rev-vdW-DF2, 0.33 (37%) in r²SCAN+rVV10, 0.18 (21%) in optB88-vdW and 0.27 (30%) in RPBE. These are too few for a pass.", "A lower arrangement may exist. A fragment that is no step's reactant has seldom had such a start.", "Of 161 random states and tops on covered faces, a search twice as long from another seed found one lower by over 0.1 eV for 29 (18%), by 1.12 eV at most, and only a higher one for 25. It found one for 1 of the 2 that had none.", "In 14 random cases with no spin in the narrower cells, VASP's r²SCAN+rVV10 gave the saddles' heights over their two ends within 0.008 eV of this program's on average (1.0% of their mean size), and 0.04 eV at worst."], "search": "The learned potential PET-MAD relaxed 65 starts, and then 32 changes to the lowest. Some were set aside, as a spectator broke up (4 starts); it bonded to a spectator (3 starts). Another learned potential relaxed the lowest again. DFT relaxed 4 of the proposed structures.", "reaction": "NH3(g) → NH2* + 0.5 H2(g)", "its_energy_eV": {"covered": {"rev-vdW-DF2": -1.68, "r²SCAN+rVV10": -1.81, "optB88-vdW": -1.71, "RPBE": -1.28, "range": "0.53 eV, 33% of their mean size (0.13 eV without RPBE)", "signs": "agree"}, "clean": {"rev-vdW-DF2": -1.72, "r²SCAN+rVV10": -1.87, "optB88-vdW": -1.75, "RPBE": -1.31}}, "rise_from_the_clean_face_eV": {"rev-vdW-DF2": 0.04, "r²SCAN+rVV10": 0.05, "optB88-vdW": 0.03, "RPBE": 0.04, "range": "0.02 eV, of values near zero (0.02 eV without RPBE)", "signs": "too near zero to tell"}, "in_rev-vdW-DF2": {"bonded": "N to 2 Mo", "bonded_on_the_clean_face": "N to 2 Mo", "bonds_to_the_slab_Å": {"N1–Mo(s)": [2.15, 2.17]}, "own_bonds_Å": {"N1–H2": 1.03, "N1–H3": 1.02}, "bader_charge_e": -0.53, "bader_charges_e": {"N1": -1.23, "H2": 0.35, "H3": 0.35}, "work_function_eV": {"the_layer_alone": 3.6, "with_it": 3.44}, "wavenumbers_cm-1": "113 311 462 535 638 655 1470 3337 3420", "to_the_nearest_spectators_Å": ["H2–H(l) 3.05", "H2–H(l) 4.36"], "structure_Å": "N1 0.00 0.00 1.59; H2 -0.48 0.79 2.04; H3 0.34 -0.63 2.33; Mo(s) -1.13 -0.90 -0.03; Mo(s) 1.33 0.45 -0.04; H(l) 0.61 3.59 1.54; H(l) -4.81 1.28 1.91"}, "notes": ["Some of the clean face's values are from a cell of another width."], "run_times": ["a search for a fragment's layers with the learned potential PET-MAD (225 atoms): 5,498 s on 16 vCPUs (AMD EPYC).", "anneals by molecular dynamics, and relaxations with a learned potential, and not DFT (135 atoms): 91 s on one shared H100.", "relaxations with a learned potential, and not DFT, 2 runs (135 to 138 atoms): 1 s each on one shared H100.", "rev-vdW-DF2 relaxation of a slab in our DFT code, 9 runs (135 to 138 atoms): 321 to 758 s each on 16 vCPUs (AMD EPYC, Intel Xeon).", "rev-vdW-DF2 single point on a slab in our DFT code, with a search for lower electronic states, 3 runs (135 to 138 atoms): 79 to 937 s each on 16 vCPUs (AMD EPYC, Intel Xeon).", "a search for a fragment's poses with the learned potential PET-MAD (102 atoms): 93 s on 16 vCPUs (Intel Xeon).", "a search for a fragment's poses among spectators with the learned potential PET-MAD (138 atoms): 705 s on 16 vCPUs (Intel Xeon).", "r²SCAN+rVV10 single point on a slab in our DFT code, with a search for lower electronic states, 2 runs (135 to 138 atoms): 344 to 502 s each on 16 vCPUs (AMD EPYC).", "optB88-vdW single point on a slab in our DFT code, with a search for lower electronic states, 2 runs (135 to 138 atoms): 86 to 145 s each on 16 vCPUs (AMD EPYC, Intel Xeon).", "RPBE single point on a slab in our DFT code, with a search for lower electronic states, 2 runs (135 to 138 atoms): 60 to 68 s each on 16 vCPUs (AMD EPYC, Intel Xeon).", "rev-vdW-DF2 force constants of an adsorbate by finite differences in our DFT code (138 atoms): 1,394 s on 16 vCPUs (Intel Xeon)."]}